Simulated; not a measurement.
{"formula": "Ca5Sn2As6", "space_group": "Pbam", "property": "point defect", "of": {"defect": "interstitial H"}, "method": {"name": "r²SCAN+rVV10 supercell at one k-point, searched from several starting structures in PBEsol, corrected for its size, and set against HSE06's band edges", "program": "VASP 6.6.1, with our DFT code for the band edges and the permittivity, and pydefect 0.10.1 for the correction", "known_error": "Hydrogen's levels were 0.07 eV from measured ones on average in eight semiconductors; formation energies were 0.5 eV off for Schottky and Frenkel pairs, nearly all in halides, and a like calculation of neutral oxygen vacancies was 0.8 eV off."}, "notes": ["Charges from +1 to −1 were calculated, in a supercell of 78 atoms whose images lie 11.8 Å apart. There, at one mean-value k-point, away from Γ, VASP relaxed eleven defect structures with PBEsol, and then, with r²SCAN+rVV10, the best at each charge that the defect held. A relaxation stops, often at its first step in the second functional, once it is predicted to gain under 4 meV more in the first or 8 meV in the second, and that gain is counted. One that runs out of steps may have up to 50 meV left. The size correction (after Kumagai and Oba) uses a static permittivity of 18 to 21 by axis.", "H₂ is taken as no richer than at 1000 K and 1 bar, and all else is at 0 K."], "caution": "Some of these results are doubtful; see the notes after them.", "structure": {"cell": {"a": 11.806, "b": 13.577, "c": 4.124}, "sites": [["Ca", "2a", 0, 0, 0], ["Ca", "4g", 0.1234, 0.2396, 0], ["Ca", "4g", 0.128, 0.5656, 0], ["Sn", "4h", 0.2141, 0.8927, 0.5], ["As", "4g", 0.1259, 0.7982, 0], ["As", "4h", 0.0674, 0.3877, 0.5], ["As", "4h", 0.1693, 0.0808, 0.5]], "relaxed_in": "r²SCAN+rVV10", "starting_structure": "a calculated one from the Materials Project"}, "values": {"host_band_gap_eV": 0.8, "stable_charges": [1, -1], "transition_levels": [{"charges": "+1/-1", "above_valence_band_eV": 0.69, "below_conduction_band_eV": 0.11}], "formation_energy_with_fermi_level_at_valence_band_top_eV": {"+1": 0.75, "-1": 2.13}, "formation_energy_with_fermi_level_in_mid_gap_eV": 1.15, "growth_for_these_energies": {"favours_the_defect": "most", "chemical_potentials_from_elements_at_0_K_eV": {"H": -0.71}, "in_equilibrium_with": ["H₂ gas at 1000 K and 1 bar"]}}, "ground_state": {"method": "r²SCAN+rVV10", "program": "our DFT code", "energy_above_hull_meV_per_atom": 0, "magnetic_order": "none"}, "notes_on_the_results": {"notes": ["Aligned by the mean electrostatic potential, HSE06's valence-band top lies 0.14 eV below r²SCAN+rVV10's, and its conduction-band bottom 0.13 eV above r²SCAN+rVV10's, whose gap is 0.53 eV with the supercell's settings. These values leave out spin–orbit coupling, which hardly changes the ground state's gap. Unless it is said below, a deep level stays put while those edges move, so its depth changes by that edge's shift.", "The level (+1/−1) takes more than one electron at once (negative U), and there the charge 0 lies 0.10 eV higher by a hydrogen-like estimate.", "At a charge of +1, it has 1 As at 1.56 Å. At a charge of −1, it has 1 As at 1.63 Å.", "The level (+1/−1) lies so near the conduction-band bottom that the charge −1 may not be stable. Only its likeliest places were calculated, so a lower one may have been missed. Only the nearest neighbours are listed, so longer bonds may be left out.", "The remaining notes are on the crystal's structure and ground state.", "At its size, the gap in r²SCAN+rVV10 is typically 20 to 40% too narrow, by our tests, and can be under half the real one."]}, "run_times": {"this_property": ["Our DFT code, r²SCAN single point (26 atoms, 20 k-points): 49 s on 4 vCPUs (AMD EPYC).", "Our DFT code, r²SCAN single point (26 atoms, 72 k-points): 22 s on 16 vCPUs (AMD EPYC).", "Our DFT code, r²SCAN single point with band energies, 2 runs (26 atoms, 40 k-points): 20 s (bands at 21 k-points) and 45 s (bands at 75 k-points) on 16 vCPUs (AMD EPYC).", "Our DFT code, HSE06 single point with band energies (26 atoms, 24 k-points, bands at 7 k-points): 7.2 min on 32 vCPUs (AMD EPYC).", "Our DFT code, r²SCAN single point with band energies (26 atoms, 32 k-points, bands at 4 k-points): 47 s on 4 vCPUs (AMD EPYC).", "Our DFT code, r²SCAN DFPT Γ-point phonons, permittivity and Born charges with their ground state (26 atoms, 72 k-points, further k-points of its own for the field's response): 9.7 min on 16 vCPUs (AMD EPYC).", "pydefect, finite-size charge corrections, 15 runs: 2 to 5 s each on 4 vCPUs (AMD EPYC), summing to 43 s.", "Its runs, timed or not, include those on the perfect crystal, and any on an element, but not those behind its hull of competing phases."]}}